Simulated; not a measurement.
{"formula": "MgHg2S3", "space_group": "Cmc2_1", "property": "Pockels effect", "method": {"name": "r²SCAN perturbation theory for χ⁽²⁾, the Raman tensors and the Born charges, and r²SCAN+rVV10 finite displacements for the vibrations at Γ, in a clamped cell at 0 K and at low optical frequency", "program": "The DFT code, with our own scripts for combining those by Veithen, Gonze and Ghosez's formula", "known_error": "In our tests on three crystals whose gaps in r²SCAN are under 1.5 eV, CdSe's r was 0.9 times the measured one, GaAs's 1.4 times, and CuCl's had the wrong sign."}, "notes": ["r is in Voigt's notation, with x, y and z along a, b and c. Symmetry gives the entries that aren't listed, and all change sign in the inverted crystal.", "Each largest value is over all polarisations of the light and directions of the field. The field's sense, which isn't given, is the one that makes r positive, and its parts' signs follow that.", "A field E changes the refractive index n by −n³rE/2.", "The tests that give the known error had no compound of Hg.", "The values leave out spin–orbit coupling.", "The remaining notes are on the crystal's structure and ground state.", "Without spin–orbit coupling, a narrow gap in r²SCAN+rVV10 of a compound of Sb, Te, Hg or Tl can be too wide as well as too narrow."], "values": {"largest_r_pm_per_V": 9.7, "largest_n3r_pm_per_V": 155, "largest_n3r_over_the_permittivity_along_the_field_pm_per_V": 10.9, "of_the_largest_r": {"light_polarised": "along c", "field": "along c", "electrons_part_pm_per_V": 2.9, "ions_part_pm_per_V": 6.8, "clamped_permittivity_along_the_field": 14.2, "vibrations_that_give_most": [{"frequency_cm-1": 89, "part_pm_per_V": 3.7, "kinetic_energy": "46% on S, 36% on Mg and 17% on Hg"}, {"frequency_cm-1": 47, "part_pm_per_V": 1.63, "kinetic_energy": "86% on Hg"}]}, "r_pm_per_V": {"r33": -9.7, "r23": 5.58, "r42": 4.11, "r51": 3.68, "r13": 3.39}, "electrons_parts_pm_per_V": {"r33": -2.9, "r23": 1.83, "r42": 1.8, "r51": 1.46, "r13": 1.49}, "ions_parts_pm_per_V": {"r33": -6.8, "r23": 3.75, "r42": 2.31, "r51": 2.22, "r13": 1.9}, "refractive_indices_for_light_polarised": {"along a": 2.492, "along b": 2.502, "along c": 2.521}}, "structure": {"cell": {"a": 12.297, "b": 7.113, "c": 6.719}, "sites": [["Mg", "4a", 0, 0.1656, 0], ["Hg", "8b", 0.1652, 0.3282, 0.4989], ["S", "4a", 0, 0.1514, 0.3625], ["S", "8b", 0.1608, 0.3306, 0.8799]], "relaxed_in": "r²SCAN+rVV10", "starting_structure": "a calculated one from the Alexandria database"}, "ground_state": {"method": "r²SCAN+rVV10", "program": "dft", "energy_above_hull_meV_per_atom": 53, "magnetic_order": "none"}, "notes_on_the_results": {"notes": ["The electrons' response keeps r²SCAN's own gap, which is about 1.2 eV on its k-mesh, though a mesh can miss the band edges. The cell is clamped, as above its acoustic resonances, so the part that a piezoelectric strain adds is left out.", "The product n³r is largest for about the same light and field as r.", "The ratio of n³r to the clamped permittivity along the field is largest for about the same light and field as r."]}, "run_times": {"this_property": ["r²SCAN DFPT Raman tensors and χ⁽²⁾ with their ground state (12 atoms, 4×4×4 k-mesh, 7×7×7 k-mesh for the density and further k-points of its own for the field's response): 10 min on 16 vCPUs (AMD EPYC).", "r²SCAN+rVV10 finite-difference Γ-point phonons with their ground state (12 atoms, 96 k-points): 2.5 min on 16 vCPUs (AMD EPYC).", "r²SCAN DFPT permittivity and Born charges with their ground state (12 atoms, 96 k-points, 384-point k-mesh for the density and further k-points of its own for the field's response): 2.3 min on 16 vCPUs (AMD EPYC).", "Together these used 4.1 vCPU-hours."]}}